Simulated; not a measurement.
{"conductor": "Os (hcp)", "space_group": "P6_3/mmc (194)", "shape": "a free-standing (0001) film", "atoms_in_the_bare_cut's_repeat": "Os3", "nominal_thickness_nm_at_r²SCAN's_lattice": 0.65, "series": ["The (0001) films of Os (hcp)", "Conductors' bare films of about 0.7 nm in thickness"], "about": "The ballistic conductance counts the channels that are open along the current, with the atoms at rest. It's the most that this perfect periodic structure could pass, with ideal contacts, and isn't a resistivity: a real line conducts far less once it's longer than a mean free path, and roughness can scatter its surface's states most.", "method": "Plane-wave PAW DFT in VASP, in r²SCAN, PBEsol, RPBE and PBEsol+SOC, at 450 eV, with the datasets Os, about 15 Å of vacuum and no dipole correction. The structure is r²SCAN's, and in PBEsol and RPBE it's scaled evenly to that method's own bulk volume, without being relaxed again. PBEsol+SOC adds spin–orbit coupling to PBEsol's converged potential, without further self-consistency. The self-consistent run, which gives the work function, has a Gaussian smearing of 0.06 eV, and k-points that span 60 Å or more. In its fixed potential we took the bands and their slopes at 1014 k-points in r²SCAN, on a mesh that is 3 times as fine near the Fermi level. Our own script then continued each level linearly across its cell of that mesh, found the chemical potential at 300 K, and averaged the number of open channels over the electrons' energies. The bulk's values are calculated likewise, along the same direction. The nominal thickness is that of a layer that holds the conductor's atoms at the bulk's mean volume for an atom. The excess energy is at 0 K, over as much of the bulk crystal as its atoms make. 1 fΩ m² is 10⁻¹⁵ Ω m², and one quantum is 77.5 µS.", "structure_found_by": "It's a flat cut through the crystal. It keeps r²SCAN's bulk lattice along its plane, in the shortest repeat. PBEsol relaxed all its atoms, both as cut and from a shaken start with no symmetry. The shaken one ended no lower, to within 4 meV, so r²SCAN then relaxed the other. Longer repeats and other packings weren't searched, so it needn't be the lowest form, and a real film might reconstruct or break up. r²SCAN's relaxation has 0.1 eV of smearing, and k-points that span 40 Å or more. With those it also tried a start with parallel moments and one with mixed signs. No moment of 0.1 μB stayed that lowers the cell by 3 meV, so the final runs start with no spin.", "tests": "Our sums gave free electrons' exact conductance within 1% in one, two and three dimensions, but they can miscount at a node or a small gap, usually upwards, unless the mesh there is very fine. Several metals' bulk conductances are within about 1% of those that a second code, our DFT code, gave by another method, and CoSi's and CuAl2's within 3%. A finer mesh moved most tested bulks' by at most about 1%. In seven films, of Cu, Ru, Mo, NiAl, MoP, CoSi and NbAs, a cutoff of 600 eV, 5 Å more vacuum, denser k-points or a finer mesh for the bands moved r²SCAN's conductance by at most 1.1%, its excess energy by 0.4% and its work function by 0.03 eV (0.7%). ", "lab_check": "The conductance hasn't been checked against measurements. The work functions missed our check, on 24 clean faces of ten elements, in films of 1.5 nm or more, against Derry, Kern and Worth's recommended values (as arXiv:1902.07811 quotes them). On average r²SCAN's were 0.28 eV (5.9%) off, PBEsol's 0.20 eV (4.2%) and RPBE's 0.41 eV (8.7%), mostly too low, where our mark was 5%. Their changes between faces were 38 to 43% off, against a mark of 35%, though about 89% had the right sign.", "results": {"r²SCAN": {"ballistic_conductance_along": {"[11-20]": {"in_quanta_of_2e2_over_h_per_nm_of_width": 12.4, "per_area_of_the_cross_section_per_fOhm_m2": 1.48, "the_bulk's_per_fOhm_m2": 1.17, "over_the_bulk's": 1.26, "quanta_with_the_chemical_potential_shifted_by_eV": {"-0.2": 10.1, "-0.1": 11.8, "+0.1": 12.5, "+0.2": 12.5}, "conductivity_over_the_bulk's_if_all_states_had_one_lifetime": 1.09}, "[1-100]": {"in_quanta_of_2e2_over_h_per_nm_of_width": 12.1, "per_area_of_the_cross_section_per_fOhm_m2": 1.45, "the_bulk's_per_fOhm_m2": 1.12, "over_the_bulk's": 1.29, "quanta_with_the_chemical_potential_shifted_by_eV": {"-0.2": 10.1, "-0.1": 11.7, "+0.1": 12.2, "+0.2": 12.2}, "conductivity_over_the_bulk's_if_all_states_had_one_lifetime": 1.09}}, "density_of_states_at_the_chemical_potential_per_eV_and_atom_of_the_conductor": 0.757, "the_bulk's_density_of_states": 0.577, "work_function_eV": 5.25, "excess_energy_eV_per_atom": 0.824, "excess_energy_per_nominal_surface_J_m2": 3.04}, "PBEsol": {"lengths_scaled_by": 0.9967, "ballistic_conductance_along": {"[11-20]": {"in_quanta_of_2e2_over_h_per_nm_of_width": 12.6, "per_area_of_the_cross_section_per_fOhm_m2": 1.51, "the_bulk's_per_fOhm_m2": 1.19, "over_the_bulk's": 1.27, "quanta_with_the_chemical_potential_shifted_by_eV": {"-0.2": 10.3, "-0.1": 12.0, "+0.1": 12.7, "+0.2": 12.8}, "conductivity_over_the_bulk's_if_all_states_had_one_lifetime": 1.09}, "[1-100]": {"in_quanta_of_2e2_over_h_per_nm_of_width": 12.3, "per_area_of_the_cross_section_per_fOhm_m2": 1.48, "the_bulk's_per_fOhm_m2": 1.14, "over_the_bulk's": 1.3, "quanta_with_the_chemical_potential_shifted_by_eV": {"-0.2": 10.2, "-0.1": 11.8, "+0.1": 12.4, "+0.2": 12.4}, "conductivity_over_the_bulk's_if_all_states_had_one_lifetime": 1.09}}, "density_of_states_at_the_chemical_potential_per_eV_and_atom_of_the_conductor": 0.787, "the_bulk's_density_of_states": 0.59, "work_function_eV": 5.33, "excess_energy_eV_per_atom": 0.87, "excess_energy_per_nominal_surface_J_m2": 3.24}, "RPBE": {"lengths_scaled_by": 1.0085, "ballistic_conductance_along": {"[11-20]": {"in_quanta_of_2e2_over_h_per_nm_of_width": 12.4, "per_area_of_the_cross_section_per_fOhm_m2": 1.47, "the_bulk's_per_fOhm_m2": 1.17, "over_the_bulk's": 1.26, "quanta_with_the_chemical_potential_shifted_by_eV": {"-0.2": 10.0, "-0.1": 11.5, "+0.1": 12.6, "+0.2": 12.7}, "conductivity_over_the_bulk's_if_all_states_had_one_lifetime": 1.08}, "[1-100]": {"in_quanta_of_2e2_over_h_per_nm_of_width": 12.2, "per_area_of_the_cross_section_per_fOhm_m2": 1.44, "the_bulk's_per_fOhm_m2": 1.12, "over_the_bulk's": 1.29, "quanta_with_the_chemical_potential_shifted_by_eV": {"-0.2": 9.95, "-0.1": 11.4, "+0.1": 12.3, "+0.2": 12.3}, "conductivity_over_the_bulk's_if_all_states_had_one_lifetime": 1.08}}, "density_of_states_at_the_chemical_potential_per_eV_and_atom_of_the_conductor": 0.85, "the_bulk's_density_of_states": 0.629, "work_function_eV": 5.04, "excess_energy_eV_per_atom": 0.725, "excess_energy_per_nominal_surface_J_m2": 2.63}, "PBEsol+SOC": {"lengths_scaled_by": 0.9967, "ballistic_conductance_along": {"[11-20]": {"in_quanta_of_2e2_over_h_per_nm_of_width": 12.1, "per_area_of_the_cross_section_per_fOhm_m2": 1.46, "the_bulk's_per_fOhm_m2": 1.13, "over_the_bulk's": 1.29, "quanta_with_the_chemical_potential_shifted_by_eV": {"-0.2": 9.86, "-0.1": 11.3, "+0.1": 12.4, "+0.2": 12.5}, "conductivity_over_the_bulk's_if_all_states_had_one_lifetime": 1.11}, "[1-100]": {"in_quanta_of_2e2_over_h_per_nm_of_width": 12.1, "per_area_of_the_cross_section_per_fOhm_m2": 1.46, "the_bulk's_per_fOhm_m2": 1.09, "over_the_bulk's": 1.33, "quanta_with_the_chemical_potential_shifted_by_eV": {"-0.2": 10.0, "-0.1": 11.4, "+0.1": 12.3, "+0.2": 12.4}, "conductivity_over_the_bulk's_if_all_states_had_one_lifetime": 1.11}}, "density_of_states_at_the_chemical_potential_per_eV_and_atom_of_the_conductor": 0.832, "the_bulk's_density_of_states": 0.603}}, "agreement_on_the_conductance_per_area": {"[11-20]": {"range_across_methods_as_percent_of_their_mean": 3, "it_is": "above the bulk's in every method"}, "[1-100]": {"range_across_methods_as_percent_of_their_mean": 2, "it_is": "above the bulk's in every method"}}, "inside_the_film": {"about": "In r²SCAN. The shares of the conductance along [11-20] weigh each state by its projections on the atoms' spheres, which favour d orbitals.", "layers": 3, "spacings_of_the_top_layers_in_the_bulk_and_here_A": [[2.16, 2.083], [2.16, 2.083]], "percent_of_the_conductance_by_layer_from_the_top": [["Os", 38.3], ["Os", 23.4], ["Os", 38.3]]}, "structure_in_r²SCAN": {"repeat_A": [[2.7405, 0.0, 0.0], [1.3703, 2.3734, 0.0]], "currents'_directions": {"[11-20]": [1.0, 0.0, 0.0], "[1-100]": [0.0, -1.0, 0.0]}, "atoms_A": [["Os", 1.37, 0.791, 7.567], ["Os", 2.741, 1.582, 9.65], ["Os", 1.37, 0.791, 11.733]]}, "run_times": ["r²SCAN relaxation of a bulk crystal, in VASP, 2 runs (2 atoms): 18 to 80 s each on 16 vCPUs (AMD EPYC, Intel Xeon).", "r²SCAN bands of a bulk crystal, in VASP (2 atoms): 145 s on 16 vCPUs (AMD EPYC).", "PBEsol relaxation of a bulk crystal, in VASP, 2 runs (2 atoms): 9 to 31 s each on 16 vCPUs (AMD EPYC, Intel Xeon).", "PBEsol bands of a bulk crystal, in VASP (2 atoms): 44 s on 16 vCPUs (Intel Xeon).", "RPBE relaxation of a bulk crystal, in VASP, 2 runs (2 atoms): 13 to 30 s each on 16 vCPUs (AMD EPYC, Intel Xeon).", "RPBE bands of a bulk crystal, in VASP (2 atoms): 77 s on 16 vCPUs (AMD EPYC).", "PBEsol bands with spin–orbit coupling of a bulk crystal, in VASP (2 atoms): 180 s on 16 vCPUs (Intel Xeon).", "PBEsol relaxation of a film, in VASP, 2 runs (3 atoms): 19 to 40 s each on 16 vCPUs (AMD EPYC, Intel Xeon).", "r²SCAN relaxation of a film, in VASP (3 atoms): 48 s on 16 vCPUs (AMD EPYC).", "r²SCAN single point of a film, in VASP, 2 runs (3 atoms): 74 to 89 s each on 16 vCPUs (AMD EPYC).", "r²SCAN bands of a film, in VASP (3 atoms): 449 s on 16 vCPUs (AMD EPYC).", "r²SCAN single point of a bulk crystal, in VASP (2 atoms): 44 s on 16 vCPUs (Intel Xeon).", "PBEsol bands of a film, in VASP (3 atoms): 285 s on 16 vCPUs (AMD EPYC).", "PBEsol single point of a bulk crystal, in VASP (2 atoms): 14 s on 16 vCPUs (Intel Xeon).", "RPBE bands of a film, in VASP (3 atoms): 217 s on 16 vCPUs (AMD EPYC).", "RPBE single point of a bulk crystal, in VASP (2 atoms): 15 s on 16 vCPUs (AMD EPYC).", "PBEsol bands with spin–orbit coupling of a film, in VASP (3 atoms): 1,417 s on 16 vCPUs (AMD EPYC)."]}